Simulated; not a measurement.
{"formula": "Sc5Sn2Sb", "space_group": "I4/mcm", "property": "electric field gradients and quadrupole couplings", "method": {"name": "r²SCAN", "program": "dft", "known_error": "In our tests on 74 crystals, none a known magnet or with a U, 83 quadrupole couplings lay typically 10% from the measured ones, but small ones can be far off, and in four salts with nearly degenerate d orbitals Fe's Mössbauer splittings were mostly 1.6 to 3 times too large."}, "notes": ["The gradients are for atoms at rest. Vzz is the tensor's principal value of largest size. A coupling is the size of eQVzz/h, for the isotope's tabulated quadrupole moment Q (Stone, IAEA, INDC(NDS)-0833, 2021). A site's number counts its element's sites in the structure's order.", "Spin–orbit coupling is left out, which can move the gradients at and beside Sn and Sb. In our tests it moved some heavy elements' by next to nothing, and Bi's in Bi₂Se₃ by over half.", "The gradients are those of the magnetic state, whose order, uneven filling of the orbitals or slight distortion can give a site a gradient or an asymmetry that the structure's symmetry forbids. Where it makes a site's atoms differ, the largest is given. An NQR line leaves out the hyperfine field of that order, which would split it.", "The remaining notes are on the crystal's structure and ground state.", "r²SCAN can give a metal moments that are too large, or that the real one lacks, and can choose the wrong order."], "caution": "Some of these results are doubtful; see the notes after them.", "structure": {"cell": {"a": 7.593, "c": 13.009}, "sites": [["Sc", "4c", 0, 0, 0], ["Sc", "16l", 0.1574, 0.6574, 0.1525], ["Sn", "8h", 0.3565, 0.8565, 0], ["Sb", "4a", 0, 0, 0.25]], "relaxed_in": "r²SCAN", "starting_structure": "a guess, made by putting other elements into a known structure and scaling its cell"}, "values": {"sites": {"Sc1": {"Vzz_1e21_V_per_m2": 5.53, "asymmetry": 0.0, "isotope": "45Sc", "quadrupole_coupling_size_MHz": 29.4, "highest_NQR_line_MHz": 6.31}, "Sc2": {"Vzz_1e21_V_per_m2": 1.6, "asymmetry": 0.6, "isotope": "45Sc", "quadrupole_coupling_size_MHz": 8.5, "highest_NQR_line_MHz": 1.75}, "Sn": {"Vzz_1e21_V_per_m2": 10.5, "asymmetry": 0.6}, "Sb": {"Vzz_1e21_V_per_m2": 1.38, "asymmetry": 0.0, "Vzz_axis": "along c (towards a neighbouring Sc)", "isotope": "121Sb", "quadrupole_coupling_size_MHz": 18.1, "highest_NQR_line_MHz": 5.42}}}, "ground_state": {"method": "r²SCAN", "program": "dft", "energy_above_hull_meV_per_atom": 92, "magnetic_order": "ferromagnetic"}, "notes_on_the_results": {"notes": ["By Löwdin's projections, Sb's p orbital along the axis of Vzz holds 1.36 electrons, and the two across it 1.36 each on average. These counts move charge from anions to cations, so they compare only between sites with like neighbours, and to about 0.03 electron. In our tests an imbalance of under 0.2 electron followed the gradient poorly.", "At Sc1, Sc2 and Sn, a coarser mesh of k-points may change the gradient by up to a quarter, or by 0.04 × 10²¹ V/m² where it is small."]}, "run_times": {"this_property": ["r²SCAN single point with electric field gradients, 2 runs (16 atoms, spin-polarised): 40 s (245 k-points) and 53 s (600 k-points) on 16 vCPUs.", "r²SCAN single point (16 atoms, 256 k-points, spin-polarised): 38 s on 16 vCPUs (AMD EPYC).", "Together these used 35 vCPU-minutes."]}}